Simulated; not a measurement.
{"formula": "Rb2MnU2Se6", "space_group": "C2/m", "property": "band gap", "method": {"name": "HSE06, without phonons or spin–orbit coupling", "program": "dft", "known_error": "We have no test on such magnets, and in our tests on four magnetic dioxides of actinides HSE06 missed the measured gap by 0.3 eV on average."}, "notes": ["The least direct gap is taken within one spin.", "HSE06's band edges were sought on its k-mesh, at points where the ground state's bands lie at or near their edges, and where its own levels pointed to a narrower gap. So a place that symmetry doesn't fix is usually taken from those bands, and is only rough.", "HSE06 can hold up moments and open a false gap in a compound that is really a metal, as many with one d electron or a mixed valence are.", "HSE06 with spin–orbit coupling isn't set up here for magnets.", "Spin–orbit coupling, which is left out, splits a partly filled f shell, and may change this gap markedly.", "Coordinates of k are in the reciprocal axes of the conventional cell.", "The remaining notes are on the crystal's structure and ground state.", "A partly filled 5f shell has several states in r²SCAN, and a calculation can end in one that is up to 0.1 eV per atom above the lowest, with another gap and another ranking of the magnetic orders.", "The ground state's moments on uranium are the spins alone, without the orbital moments that spin–orbit coupling brings. The real moments on uranium, and their order, may be quite different, or they may vanish.", "r²SCAN puts the filled 5f levels of uranium too high and the empty ones too low, which can close a gap, and then makes its magnetic order unreliable.", "Without a U, r²SCAN+rVV10 can turn an insulating sulfide or selenide with moments into a metal, as r²SCAN did GaV₄S₈ in our tests, though most such metals had no gap in HSE06 either.", "r²SCAN+rVV10 can give a metal moments that are too large, or that the real one lacks, and can choose the wrong order."], "caution": "Some of these results are doubtful; see the notes after them.", "values": {"band_gap_eV": 1.86, "gap_type": "indirect, but nearly direct", "valence_top_at": "Γ", "conduction_bottom_at": "near k = (0.5, 0, −0.5)", "least_direct_gap_eV": 1.88, "least_direct_gap_at": "Γ", "band_gap_with_spin_orbit_eV": null}, "structure": {"cell": {"a": 7.082, "b": 12.234, "c": 8.401, "beta": 106.27}, "sites": [["Rb", "4g", 0, 0.1657, 0], ["Mn", "2c", 0, 0, 0.5], ["U", "4h", 0, 0.3335, 0.5], ["Se", "4i", 0.2628, 0, 0.3108], ["Se", "8j", 0.2285, 0.1642, 0.692]], "relaxed_in": "r²SCAN+rVV10", "starting_structure": "a calculated one from the Alexandria database"}, "ground_state": {"method": "r²SCAN+rVV10", "program": "dft", "energy_above_hull_meV_per_atom": 31, "band_gap_eV": 0.0, "band_gap_with_spin_orbit_eV": 0.0, "magnetic_order": "ferromagnetic", "kind_of_order_is_decided_in_this_method": false}, "notes_on_the_results": {"notes": ["Both edges belong to the majority spin.", "HSE06's state is the lower of two that were found with the d or f orbitals filled differently, by 55 meV per atom.", "The structure was relaxed as a metal's, since r²SCAN+rVV10 leaves it no gap.", "The remaining notes are on the crystal's structure and ground state.", "The magnetic order is undecided, since the lowest states are too close to rank with confidence."]}, "run_times": {"this_property": ["HSE06 single point with band energies (11 atoms, 48 k-points, bands at 8 k-points, spin-polarised): 12 min on 16 vCPUs (Intel Xeon).", "HSE06 single point with band energies (11 atoms, 48 k-points, bands at 8 k-points, spin-polarised): 36 min on 32 vCPUs (Intel Xeon).", "PBEsol+U single point, 2 runs (11 atoms, 8 k-points, spin-polarised): 15 to 33 s each on 4 vCPUs (Intel Xeon).", "PBEsol+U search for the lowest filling of the orbitals (11 atoms, 8 k-points, spin-polarised, light settings): 2.2 min on 4 vCPUs (Intel Xeon).", "Together these used 23 vCPU-hours."]}}